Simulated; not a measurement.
{"formula": "KEuO2", "space_group": "P6_3/mmc", "property": "refractive index and optical absorption", "method": {"name": "r²SCAN by independent particles, moved to HSE06's gap, without excitons, local fields, phonons or spin–orbit coupling", "program": "dft", "known_error": "We have no test on magnets, and in our tests on 54 other crystals with direct gaps over 1.2 eV, it missed the refractive index measured below the gap by 3% on average."}, "notes": ["Spin–orbit coupling, which is left out, splits a partly filled f shell, and may change the gap and this spectrum markedly.", "The onsets share the error of HSE06's gap. We have no test on trivalent europium, whose empty 4f level may set the gap, and in our tests on three chalcogenides of divalent europium, whose gaps start from 4f levels, HSE06 was 1 to 1.5 eV narrower than the measured gap.", "The remaining notes are on the crystal's structure and ground state.", "r²SCAN puts Eu's filled 4f levels too high, which narrows the gap of a compound of divalent Eu or closes it, and its volume can be 5% too small. It also binds trivalent Eu too weakly, by about 0.6 eV for each Eu atom beyond its usual error, in our test against measurement.", "Beside the open 4f shell of trivalent Ce, Eu or Yb, the gap in r²SCAN usually opens at the 4f levels, and was 4 to 8 times too narrow in our tests on five oxides.", "r²SCAN can choose the wrong magnetic order, or give one to a crystal that really has none."], "caution": "Some of these results are doubtful; see the notes after them.", "values": {"refractive_index_at_long_wavelengths": 1.82, "electronic_permittivity": 3.3, "refractive_index_at_589_nm": 1.86, "refractive_index_at_589_nm_by_polarisation": {"across c": 1.91, "along c": 1.75}, "birefringence_at_long_wavelengths": 0.128, "birefringence_at_589_nm": 0.152, "abbe_number": 27, "onset_of_direct_absorption_at_1_per_μm_eV": 3.84, "onset_above_band_gap_eV": 0.56, "onset_of_direct_absorption_at_10_per_μm_eV": 3.92, "direct_absorption_at_589_nm_per_μm": 0, "efficiency_of_an_ideal_solar_cell_0.5_μm_thick_by_direct_absorption_percent": 0.3}, "structure": {"cell": {"a": 3.549, "c": 12.37}, "sites": [["K", "2c", "1/3", "2/3", 0.25], ["Eu", "2a", 0, 0, 0], ["O", "4f", "1/3", "2/3", 0.5939]], "relaxed_in": "r²SCAN", "starting_structure": "a guess, made by putting other elements into another crystal's structure, and relaxing or resizing it with learned potentials"}, "ground_state": {"method": "r²SCAN", "program": "dft", "energy_above_hull_meV_per_atom": 5, "magnetic_order": "ferromagnetic", "kind_of_order_is_decided_in_this_method": false}, "notes_on_the_results": {"notes": ["Every transition is moved up by 3.05 eV, which makes the least direct gap 3.59 eV, as in HSE06. The band gap in HSE06 is 3.28 eV, and without phonons nothing is absorbed between the two.", "The transition across r²SCAN's least direct gap, at Γ, is forbidden or nearly so: its Kane energy 2|p|²/m is under 0.01 eV. The first transition at that point whose mean Kane energy is 1 eV or more lies 2.74 eV higher.", "The polarisations' onsets lie close together: their spread, from where one reaches 1 per μm to where all do, is 0.05 eV.", "Up to 11 eV, the mean ε₂, smoothed by 0.1 eV, has 7 peaks, of which the lowest in energy and the most prominent are 2.6 at 4.0 eV, 1.4 at 5.7 eV, 1.7 at 6.7 eV and 3.3 at 10.6 eV.", "The shift exceeds the gap that it corrects, so the strength of the absorption near the edge is uncertain. Where that absorption is strong, the index is uncertain too, even at long wavelengths. In a magnet one shift for all transitions is crude, and those within an ion's own shell, which colour many such crystals, are missing. r²SCAN misplaces the f levels of Eu, so the transitions from or to them are unreliable.", "The remaining notes are on the crystal's structure and ground state.", "The crystal lies 5 meV per atom above another structure of this formula, one from the Materials Project in space group R-3m.", "Its Eu has a moment of about 6 μB, which marks it as trivalent, or nearly so. The real trivalent ion has no moment in its ground state, since its orbital moment, which is left out here, cancels its spin. r²SCAN also puts its one empty majority-spin 4f level at or just above the Fermi level, which closes any real gap or makes it far too narrow.", "The magnetic order is undecided, since the lowest states are too close to rank with confidence."]}, "run_times": {"this_property": ["HSE06 single point with band energies (8 atoms, 72 k-points, bands at 1 k-point, spin-polarised): 17 s on 16 vCPUs (AMD EPYC).", "r²SCAN single point with independent-particle optics (8 atoms, 484 k-points, 96 bands, k·p interpolation between the k-points, spin-polarised): 50 s on 4 vCPUs (AMD EPYC).", "r²SCAN single point with independent-particle optics (8 atoms, 484 k-points, 1 k-point for the optics, 36 empty bands, spin-polarised): 40 s on 4 vCPUs (AMD EPYC).", "Together these used 11 vCPU-minutes."]}}